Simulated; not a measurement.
{"formula": "GaTiTaO6", "space_group": "P4_2nm", "property": "electric field gradients and quadrupole couplings", "method": {"name": "r²SCAN", "program": "dft", "known_error": "In our tests on 74 crystals, 83 quadrupole couplings of various elements lay typically 10% from the measured ones, and within 25% four times in five, though small ones can be far off."}, "notes": ["The gradients are for atoms at rest. Vzz is the tensor's principal value of largest size. A coupling is the size of eQVzz/h, for the isotope's tabulated quadrupole moment Q (Stone, IAEA, INDC(NDS)-0833, 2021). A site's number counts its element's sites in the structure's order.", "Spin–orbit coupling is left out, which can move the gradients at and beside Ta. In our tests it moved some heavy elements' by next to nothing, and Bi's in Bi₂Se₃ by over half.", "The remaining notes are on the crystal's structure and ground state.", "The gap in r²SCAN is typically 20 to 30% too narrow, by our tests."], "caution": "Some of these results are doubtful; see the notes after them.", "values": {"sites": {"Ga": {"Vzz_1e21_V_per_m2": -1.43, "asymmetry": 0.56, "Vzz_axis": "along c", "isotope": "69Ga", "quadrupole_coupling_size_MHz": 5.92, "highest_NQR_line_MHz": 3.11}, "Ti": {"Vzz_1e21_V_per_m2": 1.79, "asymmetry": 0.61, "isotope": "49Ti", "quadrupole_coupling_size_MHz": 10.7, "highest_NQR_line_MHz": 2.2}, "Ta": {"Vzz_1e21_V_per_m2": -13.7, "asymmetry": 0.94, "isotope": "181Ta", "quadrupole_coupling_size_MHz": 1048, "highest_NQR_line_MHz": 203}, "O1": {"Vzz_1e21_V_per_m2": -3.99, "asymmetry": 0.75, "isotope": "17O", "quadrupole_coupling_size_MHz": 2.47, "highest_NQR_line_MHz": 0.681}, "O2": {"Vzz_1e21_V_per_m2": 4.79, "asymmetry": 0.69, "isotope": "17O", "quadrupole_coupling_size_MHz": 2.97, "highest_NQR_line_MHz": 0.827}, "O3": {"Vzz_1e21_V_per_m2": 4.12, "asymmetry": 0.95, "isotope": "17O", "quadrupole_coupling_size_MHz": 2.55, "highest_NQR_line_MHz": 0.681}}}, "structure": {"cell": {"a": 4.624, "c": 8.992}, "sites": [["Ga", "2a", 0, 0, 0], ["Ti", "2a", 0, 0, 0.332], ["Ta", "2a", 0, 0, 0.666], ["O", "4c", 0.1953, 0.1953, 0.1673], ["O", "4c", 0.1955, 0.1955, 0.4982], ["O", "4c", 0.199, 0.199, 0.8321]], "relaxed_in": "r²SCAN", "starting_structure": "a calculated one from the Materials Project"}, "ground_state": {"method": "r²SCAN", "program": "dft", "energy_above_hull_meV_per_atom": 24, "magnetic_order": "none"}, "notes_on_the_results": {"notes": ["By Löwdin's projections, Ga's p orbital along the axis of Vzz holds 0.45 electrons, and the two across it 0.43 each on average. These counts move charge from anions to cations, so they compare only between sites with like neighbours, and to about 0.03 electron. In our tests an imbalance of under 0.2 electron followed the gradient poorly.", "Where the asymmetry is near 1, Vzz's sign and axis say little."]}, "run_times": {"this_property": ["r²SCAN single point with electric field gradients (18 atoms, 192 k-points): 21 s on 4 vCPUs (AMD EPYC).", "r²SCAN single point (18 atoms, 192 k-points): 30 s on 4 vCPUs (AMD EPYC).", "Together these used 3.4 vCPU-minutes."]}}